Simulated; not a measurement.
{"series": "Loss of nPr from Ge(nPr)Z3 as a radical, in the gas", "what_changes": "the ligand Z, which stays", "about": "These values are gathered from the members' own records, and the series may have further members that aren't given here. A pair of members is compared in the methods that have both. The methods disagree on it if two put it in opposite orders, each by more than any stated margin, and it's otherwise too close to tell if one is within that margin. Signs are counted likewise. A percentage is null where the mean size is within the margin. Agreement between methods doesn't show that they're right.", "quantities": [{"quantity": "the reaction's enthalpy at 298 K, in kJ/mol", "methods_and_checks": ["Single points, in Gaussian bases, on PBE0-D3(BJ) structures, with shared vibrational and spin–orbit terms. CCSD(T) is in a triple-zeta basis, with MP2's correction to quadruple zeta. A member may never have been made. The check that follows covers only the members that are marked as within it. On 36 measured main-group bond enthalpies (nearly all to H, halogens or alkyls, and none of them to Ga or In), ωB97M-V is off by a mean of 10 kJ/mol (3.1%), and passes the marks that were set beforehand."], "members": [{"member": "GeH3(nPr) (Z = H)", "note": "It's within the check.", "ωB97M-V": 310.5, "PBE0-D3(BJ)": 303.0, "r²SCAN-D4": 286.0, "ωB97M(2)": 320.1, "CCSD(T)": 316.8}, {"member": "GeMe3(nPr) (Z = Me)", "note": "It's within the check.", "ωB97M-V": 322.4, "PBE0-D3(BJ)": 311.4, "r²SCAN-D4": 294.6, "ωB97M(2)": 331.2, "CCSD(T)": 329.4}, {"member": "Ge(nPr)4 (Z = nPr, propyl)", "note": "It's within the check.", "ωB97M-V": 323.8, "PBE0-D3(BJ)": 311.8, "r²SCAN-D4": 293.8, "ωB97M(2)": 331.9, "CCSD(T)": 329.6}, {"member": "Ge(nPr)Cl3 (Z = Cl)", "note": "It's within the check.", "ωB97M-V": 318.9, "PBE0-D3(BJ)": 308.6, "r²SCAN-D4": 289.7, "ωB97M(2)": 332.2, "CCSD(T)": 332.0}], "agreement": {"margin": 4.0, "all methods": {"on_each_member's_sign": {"agree": 4, "disagree": 0}, "on_each_pair's_order": {"agree": 2, "disagree": 0, "too_close_to_tell": 4}}, "PBE0-D3(BJ) against ωB97M-V": {"on_each_member's_sign": {"agree": 4, "disagree": 0}, "on_each_pair's_order": {"agree": 3, "disagree": 0, "too_close_to_tell": 3}, "mean_difference": -10.2, "mean_absolute_difference_as_percent_of_the_mean_size": 3.2, "mean_absolute_difference_in_changes_between_members_as_percent_of_their_mean_size": 32.7}, "r²SCAN-D4 against ωB97M-V": {"on_each_member's_sign": {"agree": 4, "disagree": 0}, "on_each_pair's_order": {"agree": 3, "disagree": 0, "too_close_to_tell": 3}, "mean_difference": -27.9, "mean_absolute_difference_as_percent_of_the_mean_size": 8.7, "mean_absolute_difference_in_changes_between_members_as_percent_of_their_mean_size": 41.2}, "ωB97M(2) against ωB97M-V": {"on_each_member's_sign": {"agree": 4, "disagree": 0}, "on_each_pair's_order": {"agree": 3, "disagree": 0, "too_close_to_tell": 3}, "mean_difference": 9.95, "mean_absolute_difference_as_percent_of_the_mean_size": 3.1, "mean_absolute_difference_in_changes_between_members_as_percent_of_their_mean_size": 37.8}, "CCSD(T) against ωB97M-V": {"on_each_member's_sign": {"agree": 4, "disagree": 0}, "on_each_pair's_order": {"agree": 3, "disagree": 0, "too_close_to_tell": 3}, "mean_difference": 8.05, "mean_absolute_difference_as_percent_of_the_mean_size": 2.5, "mean_absolute_difference_in_changes_between_members_as_percent_of_their_mean_size": 52.1}}}, {"quantity": "the length of the bond that breaks, in Å", "methods_and_checks": ["Relaxed in PBE0-D3(BJ), in the DFT code. On 33 measured gas-phase bond lengths, PBE0-D3(BJ) is off by a mean of 0.009 Å (0.5%), and passes the marks that were set beforehand."], "members": [{"member": "GeH3(nPr) (Z = H)", "PBE0-D3(BJ)": 1.952}, {"member": "GeMe3(nPr) (Z = Me)", "PBE0-D3(BJ)": 1.959}, {"member": "Ge(nPr)4 (Z = nPr, propyl)", "PBE0-D3(BJ)": 1.961}, {"member": "Ge(nPr)Cl3 (Z = Cl)", "PBE0-D3(BJ)": 1.929}]}]}